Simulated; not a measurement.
{"material": "amorphous SiO₂/largely crystalline HfO₂ with an oxide layer of Po, at 3.6×10¹⁴ cations/cm²", "family": "thinner and thicker dipole layers between amorphous silica and largely crystalline hafnia", "design": {"dopant": "Po", "codopant": null, "share": 50, "cations": 4}, "added_cations_1e14_per_cm2": {"Po": 3.63}, "method": "Learned potentials made this structure. NEP89 quenched the two films, and PET-MAD relaxed them, and then, with every mass set to 25 u, melted the middle of the stack at 5000 K, held it at 3200 K for 4.5 ps, cooled it to 1400 K in 9 ps and then to 100 K, and relaxed it. r²SCAN at 500 eV (PAW, Γ point, dipole correction) then relaxed it for up to 12 steps, towards 0.12 eV/Å. Atoms tagged 0 stayed where the potentials put them, and those tagged 2 moved as one body. The undoped stacks' and crystalline oxides' values were calculated beforehand in the DFT code, with the same PAW files. A threshold shift is the vacuum step of a blank, which is the same stack with a layer of HfO₂, less this stack's. The blank's layer has as many cations as this one. What HSE06 adds to the blank is taken from a blank with eight. No cell was tested for whether bonds still join the silica to the hafnia.", "check_against_measurements": "At this dose the method failed its check. With La, Al and Y, mean shifts from the blank were 0.165 V off, where predicting no shift gives 0.166, though the three came out in the measured order. From the stack with no layer, which wasn't the check's zero, they were 0.05 V off. The measured values were interpolated or scaled from other doses, and the other elements and quantities are unchecked at this one. No measured shift was compared for Po.", "limits": "There is no silicon channel, gate metal or fixed charge, and the layer was put at the interface by hand. The potentials have no explicit long-range electrostatics. PET-MAD's energies favour large dipoles more than r²SCAN's do, so it probably exaggerates differences between layers. The slab's free faces can set its gap. The melt's height is fixed by an assumed volume for each oxide, which the added thickness mostly repeats.", "note": "This is one small glass. Its step scatters from glass to glass by 0.6 to 1.2 V, depending on the layer, so only the mean of many is a prediction. A state's shares are as the DFT code divides it among the atoms, and another division would give other shares.", "zero_of_the_shifts": "The blank only adds HfO₂ to HfO₂, which should shift nothing, yet its vacuum step lies 0.21 ± 0.05 V from that of the stack with no layer, for an unknown cause. So the zero of these shifts is unsure by about that much, and those from the blank were mostly more negative than the measured ones.", "threshold_shift_of_all_cells_V": {"mean": -0.795, "standard_error": 0.072, "cells": 125, "mean_from_the_stack_with_no_layer": -0.567}, "r2SCAN": {"vacuum_step_hafnia_less_silica_eV": -1.13, "slab_gap_eV": 3.54, "highest_filled_state_shares": {"O": 0.95, "Si": 0.0, "Hf": 0.05, "Po": 0.0}, "lowest_empty_state_shares": {"O": 0.46, "Si": 0.0, "Hf": 0.08, "Po": 0.46}, "threshold_shift_V": -0.121, "largest_force_left_eV_per_angstrom": 0.586, "dopants": {"Po": {"effective_coordination_number": 3.78, "oxygen_bond_angstrom": 2.103, "share_of_its_oxygens_on_Si": 0.29, "share_of_its_oxygens_on_Hf": 0.82}}, "Si_O_Si_bridges": 44, "oxygens_on_one_Si": 8, "O_O_bonds": 0}, "structure_from_the_learned_potentials": {"cell_angstrom": [10.5, 10.5, 28.0], "elements": "O O Si O O O O O O Si Si Si Si O O Si O Si O O O Si Si O O Si O O Si O O O O Si O Si Si O O Si O O O O O O O O Si O O O Si O O O O Si Si Si Si O Si Si O O O O O Si O O Hf O O Hf O Hf Hf O O O Hf Hf O O Hf O Hf O Hf O O O Hf O Hf O O O O O Hf O O O O O O O O O O O O O O O O Hf O O Hf Hf O O O Hf O O Hf Hf O O O Hf O O Hf Hf O Hf Hf Hf O O O Po Po Po O O Po O O O", "tags": "110010010100100011101110111010101001111001101001011001010110000100111010212121212121211122222212111112212222111211112111111211222211222212212122111111111111", "positions_angstrom": [[0.699, 4.126, 12.696], [4.577, 8.607, 9.98], [0.344, 5.976, 6.204], [9.718, 9.804, 5.392], [4.67, 4.473, 10.556], [4.152, 6.838, 7.891], [7.251, 0.693, 5.277], [10.179, 5.376, 10.44], [0.529, 8.757, 7.511], [7.328, 0.276, 11.246], [0.458, 9.596, 8.883], [3.5, 6.407, 6.464], [7.289, 3.214, 11.743], [6.832, 5.11, 6.754], [0.654, 3.058, 7.936], [5.507, 4.121, 6.622], [7.18, 0.062, 9.658], [9.103, 8.486, 11.022], [7.875, 5.536, 9.143], [6.113, 8.684, 7.896], [2.117, 4.691, 10.616], [5.404, 3.321, 9.668], [8.59, 5.628, 10.598], [4.323, 5.068, 6.007], [1.383, 2.11, 14.905], [1.314, 8.839, 11.678], [6.184, 3.377, 12.897], [5.189, 3.599, 8.13], [0.942, 2.082, 9.158], [5.562, 2.706, 5.75], [8.22, 4.561, 11.784], [8.28, 10.356, 7.48], [6.679, 3.294, 18.87], [6.818, 10.139, 8.163], [4.544, 0.043, 5.36], [3.397, 4.269, 11.51], [5.012, 9.578, 14.357], [5.839, 10.423, 11.695], [9.536, 9.097, 9.577], [5.759, 1.071, 5.914], [3.595, 9.379, 7.511], [4.556, 8.802, 12.907], [3.377, 0.05, 11.268], [9.48, 6.137, 7.134], [3.469, 4.915, 12.991], [8.721, 3.647, 7.484], [3.735, 7.748, 5.502], [1.508, 9.19, 10.067], [0.486, 8.895, 5.877], [0.235, 2.754, 10.457], [8.193, 7.144, 11.024], [1.92, 6.02, 6.682], [4.563, 8.34, 8.315], [4.875, 1.86, 10.1], [1.916, 9.595, 5.432], [6.917, 3.277, 10.151], [0.292, 7.362, 5.308], [4.584, 9.477, 11.38], [3.437, 1.556, 10.747], [8.717, 0.44, 6.008], [3.476, 9.358, 5.882], [0.119, 4.393, 5.725], [10.071, 3.192, 6.719], [0.626, 4.233, 11.094], [9.642, 1.796, 6.007], [0.574, 0.648, 8.507], [2.394, 7.703, 12.124], [2.486, 1.882, 9.501], [3.163, 2.664, 11.914], [8.234, 5.179, 7.621], [8.323, 9.644, 11.841], [5.866, 0.78, 7.51], [6.61, 5.863, 21.197], [3.085, 5.329, 18.906], [4.861, 6.977, 20.906], [8.198, 9.96, 15.122], [6.609, 4.49, 22.669], [4.979, 4.471, 18.51], [1.363, 3.2, 22.297], [1.225, 0.11, 16.662], [3.112, 4.491, 22.668], [4.677, 2.693, 17.645], [8.362, 8.45, 22.292], [5.771, 3.971, 14.758], [1.364, 9.705, 20.71], [10.132, 5.424, 19.003], [2.019, 3.884, 14.164], [6.451, 10.256, 14.271], [3.11, 5.863, 21.194], [3.111, 9.74, 22.669], [10.111, 0.617, 21.193], [10.111, 4.493, 22.669], [3.111, 2.05, 22.723], [6.611, 7.3, 22.722], [1.093, 9.912, 18.49], [1.363, 4.454, 20.713], [0.801, 10.269, 14.6], [6.804, 8.444, 18.309], [3.807, 0.171, 14.628], [9.808, 8.985, 14.582], [5.195, 0.327, 16.961], [8.359, 4.455, 20.714], [8.362, 3.199, 22.296], [6.542, 5.762, 19.026], [10.111, 2.052, 22.721], [3.11, 7.299, 22.719], [4.861, 1.728, 20.906], [10.111, 7.303, 22.72], [3.875, 3.126, 14.992], [7.621, 8.044, 15.745], [6.647, 0.409, 19.131], [8.36, 9.704, 20.709], [4.391, 7.899, 17.86], [10.067, 0.487, 19.092], [10.171, 8.518, 18.274], [1.167, 3.609, 17.198], [8.361, 6.979, 20.905], [8.773, 2.869, 17.579], [5.243, 5.278, 16.633], [6.015, 7.198, 16.847], [3.088, 0.013, 18.958], [6.944, 5.631, 14.528], [8.268, 4.577, 18.564], [6.611, 0.614, 21.196], [1.887, 8.525, 14.998], [8.104, 5.846, 16.972], [10.11, 9.743, 22.662], [1.362, 8.45, 22.293], [4.861, 9.701, 20.712], [1.363, 1.731, 20.906], [6.726, 1.798, 17.533], [10.108, 2.61, 16.061], [4.862, 4.452, 20.711], [6.612, 2.05, 22.722], [6.612, 9.741, 22.668], [4.862, 8.447, 22.295], [10.41, 8.036, 11.818], [8.361, 1.731, 20.905], [3.111, 0.614, 21.197], [8.461, 9.52, 18.616], [1.361, 6.98, 20.904], [4.94, 9.607, 18.603], [10.11, 5.865, 21.197], [4.862, 3.199, 22.295], [9.648, 4.219, 15.161], [9.549, 1.024, 14.921], [6.737, 2.64, 15.702], [3.467, 1.462, 16.298], [8.757, 6.256, 15.086], [1.352, 5.508, 17.751], [1.91, 5.583, 15.202], [4.965, 8.238, 15.307], [3.019, 7.21, 14.085], [8.079, 0.178, 17.0], [7.877, 1.686, 11.825], [1.207, 10.123, 12.655]]}, "structure_after_r2SCAN": {"cell_angstrom": [10.5, 10.5, 28.0], "elements": "O O Si O O O O O O Si Si Si Si O O Si O Si O O O Si Si O O Si O O Si O O O O Si O Si Si O O Si O O O O O O O O Si O O O Si O O O O Si Si Si Si O Si Si O O O O O Si O O Hf O O Hf O Hf Hf O O O Hf Hf O O Hf O Hf O Hf O O O Hf O Hf O O O O O Hf O O O O O O O O O O O O O O O O Hf O O Hf Hf O O O Hf O O Hf Hf O O O Hf O O Hf Hf O Hf Hf Hf O O O Po Po Po O O Po O O O", "tags": "110010010100100011101110111010101001111001101001011001010110000100111010212121212121211122222212111112212222111211112111111211222211222212212122111111111111", "positions_angstrom": [[0.61, 4.18, 12.638], [4.593, 8.595, 9.962], [0.344, 5.976, 6.204], [9.718, 9.804, 5.392], [4.656, 4.471, 10.568], [4.152, 6.838, 7.891], [7.251, 0.693, 5.277], [10.148, 5.372, 10.359], [0.529, 8.757, 7.511], [7.357, 0.267, 11.245], [0.458, 9.596, 8.883], [3.5, 6.407, 6.464], [7.306, 3.196, 11.672], [6.832, 5.11, 6.754], [0.654, 3.058, 7.936], [5.507, 4.121, 6.622], [7.195, 0.016, 9.668], [9.102, 8.474, 11.011], [7.837, 5.558, 9.127], [6.113, 8.684, 7.896], [2.098, 4.678, 10.568], [5.4, 3.334, 9.666], [8.566, 5.637, 10.567], [4.323, 5.068, 6.007], [1.578, 1.844, 14.683], [1.342, 8.686, 11.594], [6.134, 3.314, 12.758], [5.189, 3.599, 8.13], [0.95, 2.081, 9.146], [5.562, 2.706, 5.75], [8.213, 4.56, 11.752], [8.28, 10.356, 7.48], [6.78, 3.032, 18.659], [6.818, 10.139, 8.163], [4.544, 0.043, 5.36], [3.357, 4.261, 11.497], [5.126, 9.466, 14.216], [5.857, 10.458, 11.689], [9.539, 9.134, 9.596], [5.759, 1.071, 5.914], [3.595, 9.379, 7.511], [4.611, 8.712, 12.782], [3.4, 0.039, 11.209], [9.48, 6.137, 7.134], [3.372, 4.902, 12.976], [8.721, 3.647, 7.484], [3.735, 7.748, 5.502], [1.538, 9.076, 9.999], [0.486, 8.895, 5.877], [0.226, 2.743, 10.442], [8.167, 7.148, 11.017], [1.92, 6.02, 6.682], [4.563, 8.34, 8.315], [4.884, 1.87, 10.093], [1.916, 9.595, 5.432], [6.933, 3.273, 10.091], [0.292, 7.362, 5.308], [4.621, 9.494, 11.327], [3.443, 1.555, 10.718], [8.717, 0.44, 6.008], [3.476, 9.358, 5.882], [0.119, 4.393, 5.725], [10.071, 3.192, 6.719], [0.601, 4.244, 11.03], [9.642, 1.796, 6.007], [0.574, 0.648, 8.507], [2.369, 7.558, 12.14], [2.496, 1.88, 9.47], [3.134, 2.654, 11.88], [8.234, 5.179, 7.621], [8.354, 9.635, 11.878], [5.866, 0.78, 7.51], [6.704, 5.607, 20.986], [3.229, 5.142, 18.738], [4.955, 6.721, 20.695], [8.389, 9.801, 14.888], [6.703, 4.234, 22.458], [5.081, 4.24, 18.342], [1.456, 2.944, 22.086], [1.118, 0.241, 16.595], [3.206, 4.235, 22.457], [4.734, 2.48, 17.488], [8.455, 8.194, 22.082], [5.733, 3.84, 14.634], [1.458, 9.449, 20.5], [10.213, 5.125, 18.796], [1.825, 3.801, 14.158], [6.596, 10.065, 14.145], [3.204, 5.607, 20.984], [3.204, 9.484, 22.458], [10.205, 0.361, 20.982], [10.205, 4.237, 22.459], [3.205, 1.794, 22.513], [6.705, 7.044, 22.511], [1.181, 9.723, 18.3], [1.456, 4.198, 20.503], [0.978, 10.136, 14.441], [6.93, 8.206, 18.062], [3.979, 0.109, 14.453], [10.024, 8.796, 14.478], [5.28, 0.129, 16.778], [8.453, 4.199, 20.504], [8.455, 2.943, 22.086], [6.655, 5.519, 18.808], [10.205, 1.796, 22.51], [3.204, 7.043, 22.509], [4.955, 1.472, 20.696], [10.205, 7.046, 22.51], [3.839, 3.075, 14.915], [7.806, 7.801, 15.478], [6.765, 0.158, 18.912], [8.453, 9.448, 20.498], [4.508, 7.684, 17.627], [10.137, 0.262, 18.901], [10.288, 8.335, 17.993], [1.589, 3.105, 17.279], [8.454, 6.723, 20.695], [8.874, 2.639, 17.322], [5.313, 5.093, 16.454], [6.114, 6.985, 16.649], [3.183, -0.238, 18.716], [7.016, 5.456, 14.344], [8.367, 4.315, 18.37], [6.704, 0.358, 20.986], [2.137, 8.544, 15.015], [8.219, 5.594, 16.758], [10.204, 9.487, 22.452], [1.456, 8.194, 22.082], [4.954, 9.445, 20.501], [1.456, 1.475, 20.696], [6.811, 1.554, 17.302], [10.462, 2.149, 16.136], [4.956, 4.196, 20.501], [6.706, 1.794, 22.512], [6.706, 9.485, 22.457], [4.955, 8.191, 22.085], [10.409, 7.946, 11.756], [8.455, 1.474, 20.695], [3.204, 0.358, 20.987], [8.565, 9.291, 18.41], [1.454, 6.724, 20.694], [5.039, 9.398, 18.382], [10.204, 5.609, 20.987], [4.956, 2.943, 22.084], [10.448, 3.948, 15.285], [9.686, 0.867, 14.736], [6.676, 2.456, 15.512], [3.523, 1.368, 16.103], [8.799, 6.086, 14.916], [1.484, 5.072, 17.617], [2.121, 5.565, 15.226], [5.112, 8.086, 15.126], [3.116, 7.098, 14.056], [8.199, -0.058, 16.772], [7.932, 1.685, 11.772], [1.263, 10.009, 12.516]]}, "run_times": ["melt and quench of 2 cells with the learned potential PET-MAD, 64 runs (156 atoms): 1,996 to 5,693 s each on 4 vCPUs (AMD EPYC, Intel Xeon).", "r²SCAN relaxation, 128 runs (156 atoms): 351 to 2,498 s each on 16 vCPUs (AMD EPYC, Intel Xeon).", "HSE06 single point, 4 runs (156 atoms): 860 to 1,402 s each on 16 vCPUs (AMD EPYC, Intel Xeon)."]}